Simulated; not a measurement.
{"material": "amorphous Hf₇₀Y₂₂Sr₈ oxide", "nominal_atomic_percent": {"Hf": 24.91, "O": 64.41, "Sr": 2.85, "Y": 7.83}, "how_its_cells_were_made": "The learned potential PET-MAD-S 1.6 cooled 6 melts of about 101 atoms (starting temperature 4100 to 4500 K) at 90 to 99 K/ps, with its pressure corrected to DFT's, to 45% of their starting temperature, and then to 300 K in a few ps. VASP, in r²SCAN+rVV10 without spin, then relaxed each glass's atoms and volume at 0 K. Springs kept the hot anions from pairing. So fast a quench leaves more disorder than a real glass has, and the composition may really crystallise or unmix.", "cell": "Number 2 of 6. One cell's values scatter about the glass's.", "atoms_in_the_cell": {"Hf": 25, "O": 65, "Sr": 3, "Y": 8}, "structure": {"method": "A learned potential's quench, last relaxed in r²SCAN+rVV10 by our DFT code.", "cubic_cell_side_angstrom": 10.848, "positions_angstrom": {"Hf": [[8.79, 5.79, 0.07], [6.84, 5.31, 3.79], [6.48, 1.98, 3.73], [5.03, 5.44, 0.69], [1.34, 0.73, 3.12], [3.71, 9.3, 1.0], [9.33, 3.43, 4.8], [2.41, 4.59, 8.64], [4.58, 2.3, 8.63], [3.25, 6.76, 2.98], [9.93, 2.75, 1.19], [10.04, 2.79, 8.69], [1.94, 1.35, 6.27], [1.29, 6.09, 0.71], [1.39, 4.08, 3.82], [6.86, 3.07, 0.11], [4.26, 7.36, 9.27], [4.07, 3.97, 5.67], [7.53, 7.95, 8.64], [1.51, 8.52, 8.53], [5.03, 10.03, 7.43], [1.16, 8.89, 5.06], [7.47, 8.85, 5.4], [4.28, 7.06, 6.09], [9.17, 10.67, 3.53]], "O": [[2.65, 0.14, 1.51], [3.08, 9.14, 9.93], [1.14, 9.8, 6.85], [6.75, 5.11, 10.47], [5.56, 3.69, 1.53], [8.82, 1.2, 8.39], [2.95, 3.06, 7.32], [0.43, 4.46, 8.4], [8.74, 3.58, 7.05], [5.62, 5.74, 5.51], [0.38, 1.38, 4.83], [3.27, 5.57, 7.01], [10.4, 7.16, 0.57], [0.37, 9.69, 3.4], [4.93, 1.27, 2.74], [3.15, 5.19, 4.3], [5.78, 0.75, 8.32], [7.79, 3.52, 3.35], [4.34, 8.55, 2.84], [4.32, 5.27, 9.54], [2.14, 6.62, 9.57], [5.26, 6.18, 2.61], [0.52, 1.53, 7.71], [2.94, 3.0, 9.87], [8.51, 6.07, 8.82], [0.11, 7.31, 5.3], [5.58, 9.9, 1.06], [0.41, 9.83, 9.53], [2.29, 7.77, 1.46], [5.31, 8.88, 5.69], [5.51, 3.61, 4.28], [3.1, 5.09, 1.24], [7.17, 10.06, 7.01], [3.48, 8.35, 7.55], [8.36, 1.54, 4.82], [0.26, 4.31, 5.43], [7.3, 7.43, 3.97], [7.97, 5.84, 1.92], [8.01, 1.79, 1.17], [2.69, 2.7, 4.87], [10.69, 4.7, 0.65], [10.79, 7.58, 8.08], [8.56, 5.3, 4.98], [8.8, 9.27, 2.1], [4.89, 7.45, 0.32], [7.84, 7.72, 10.76], [2.85, 7.77, 4.79], [9.37, 9.7, 5.29], [1.76, 2.59, 2.37], [5.63, 1.04, 5.39], [1.21, 5.91, 2.8], [5.47, 3.32, 7.01], [5.7, 9.01, 9.03], [2.56, 10.75, 4.69], [8.24, 7.59, 6.77], [10.35, 3.62, 3.06], [10.34, 0.94, 2.2], [3.41, 0.55, 7.66], [10.83, 2.02, 10.44], [5.74, 6.83, 7.92], [5.14, 1.81, 10.6], [8.81, 3.66, 10.38], [6.64, 2.93, 8.99], [8.66, 9.49, 9.18], [7.1, 10.25, 3.77]], "Sr": [[6.91, 0.03, 10.28], [1.88, 0.76, 9.85], [9.8, 6.93, 3.24]], "Y": [[7.24, 1.66, 6.94], [3.73, 2.46, 1.34], [4.67, 10.38, 4.0], [9.85, 10.32, 7.57], [10.02, 5.98, 6.84], [6.69, 8.2, 1.94], [9.76, 9.11, 0.17], [6.81, 4.86, 7.99]]}}, "density": {"method": "The volume that VASP's r²SCAN+rVV10 gave after the learned potential's quench.", "known_error": "It was 4% from the measured density (root mean square) in 45 oxide glasses and dense films.", "g_per_cm3": 8.42}, "thermal_conductivity": {"method": "Calculated by the harmonic theory of Allen and Feldman, in r²SCAN+rVV10 without spin, by our plane-wave PAW DFT code. That relaxed the cell's atoms again at its volume, to 0.003 eV/Å, and found its force constants by perturbation theory, at 500 eV and Γ. They were interpolated to 4×4×4 wavevectors, with the long-ranged forces of the Born charges. A mode's diffusivity sums its couplings to the others by the heat flux, and we gave that sum's delta function a Gaussian's standard deviation of 1 meV, which is four spacings of the lower half of the modes. The modes have Bose–Einstein statistics, and the structure is frozen at every temperature. Anharmonicity, the long free paths of sound waves, any electrons' heat and a film's interfaces are left out.", "known_error": "It usually reads low, and it failed its check on films. For about 55 bulk oxide glasses at room temperature, it gave a median 0.8 of the measured value, and 0.65 to 1.1 for eight in ten. About a quarter of those were measured as diffusivities, which we multiplied by our own heat capacities. For 19 oxide and nitride films the median was 0.8 too, but that range was 0.5 to 1.6, and it predicted the changes between one laboratory's films no better than assuming none. In–Zn and In–Ga–Zn oxides read 0.45 to 0.75, and no oxide of Hf or Zr could be checked. Other temperatures are nearly unchecked, and the cold values can be much lower still, as Si₃N₄'s was at 100 K.", "cautions": ["Some of these results are doubtful; see the notes after them."], "at_300_k_w_per_m_k": 0.831, "along_x_y_and_z_at_300_k_w_per_m_k": [0.85, 0.847, 0.796], "by_temperature_w_per_m_k": {"100 K": 0.428, "150 K": 0.585, "200 K": 0.698, "250 K": 0.776, "300 K": 0.831, "400 K": 0.897, "500 K": 0.933, "600 K": 0.954}, "notes_on_the_results": {"cautions": ["In this cell, the Bragg reflections are near or over our limit for a glass, so there may be some crystalline order."]}}, "dielectric_response": {"method": "Perturbation theory in r²SCAN+rVV10 by our DFT code, on a shifted 2×2×2 mesh, with the ions' part from the harmonic modes at Γ. One soft mode can dominate that part in a cell.", "known_error": "These weren't themselves checked against measurements. In 356 oxide cells both constants were a median 2% above those of a method in VASP, whose static constant erred by about 25% against measured oxides. That one was 1.6 to 1.8 times too high for five of nine films with much La or Zr, and only 0.4 to 0.6 of the four highest measured constants, those of Nb₂O₅, SrTa₂O₆, LaLuO₃ and a bismuth borate.", "electronic_dielectric_constant": 4.29, "static_dielectric_constant": 20.9, "mean_born_charges_e": {"Hf": 4.83, "O": -2.46, "Sr": 2.65, "Y": 3.93}}, "run_times": ["r²SCAN+rVV10 relaxation, perturbation theory with a field and Allen–Feldman sums in our DFT code (101 atoms): 801 s on 16 vCPUs (AMD EPYC)."]}